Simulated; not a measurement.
{"formula": "CsPt(PO4)2", "space_group": "R-3", "property": "band gap", "method": {"name": "HSE06, without phonons or spin–orbit coupling", "program": "dft", "known_error": "In our tests HSE06 and r²SCAN disagreed on which magnets are half-metals, as on Co₂MnSi and Co₂FeSi, and we have no test of one spin's gap against measurement."}, "notes": ["HSE06 exaggerates a metal's splitting of the spins, and can make a half-metal of one that really has no such gap, or no moments.", "The calculation keeps the crystal's symmetry, so it could miss a gap that needs orbitals or charges to order, or atoms to pair.", "Spin–orbit coupling, which is left out, can open a gap in a partly filled 4d or 5d shell.", "The remaining notes are on the crystal's structure and ground state.", "Without a U, r²SCAN can turn an insulating oxide or halide with moments into a metal.", "r²SCAN can give a metal moments that are too large, or that the real one lacks, and can choose the wrong order."], "caution": "The crystal's structure or ground state is in some doubt; see the notes after the results.", "values": {"band_gap_eV": 0.0, "gap_of_one_spin_eV": 4.11, "sizes_of_the_largest_moments_within_atomic_spheres_μB": {"Pt": 0.27}}, "structure": {"cell": {"a": 4.789, "c": 27.571}, "sites": [["Cs", "3a", 0, 0, 0], ["Pt", "3b", 0, 0, 0.5], ["P", "6c", 0, 0, 0.2276], ["O", "6c", 0, 0, 0.2818], ["O", "18f", 0.017, 0.3712, 0.8751]], "relaxed_in": "r²SCAN", "starting_structure": "a calculated one from the Alexandria database"}, "ground_state": {"method": "r²SCAN", "program": "dft", "energy_above_hull_meV_per_atom": 59, "band_gap_eV": 0.0, "band_gap_with_spin_orbit_eV": 0.0, "magnetic_order": "ferromagnetic", "kind_of_order_is_decided_in_this_method": false}, "notes_on_the_results": {"notes": ["It is a half-metal in HSE06: the majority spin has a gap of 4.11 eV, with the Fermi level about 0.2 eV above the gap's lower edge.", "In r²SCAN it is a half-metal too.", "The remaining notes are on the crystal's structure and ground state.", "The magnetic order is undecided, since the lowest states are too close to rank with confidence.", "The Pt ions lie on a symmetry axis and, by a rough count from the net moment, may have their d level partly filled. Uniform strains that split it led to no clearly lower state, but no run started from a Jahn–Teller distortion that alternates from ion to ion. So r²SCAN could have missed a gap that needs such a distortion, or an order of the orbitals or charges.", "The ground state's Fermi level lies about 0.4 eV below a gap of about 2.4 eV, with 1 hole between them for every 12 atoms.", "Spin–orbit coupling takes the ground state's density of states at the Fermi level from 0.28 to 0.16 per eV per atom.", "Spin–orbit coupling takes the ground state's largest spin moment from 0.23 to 0.15 μB."]}, "run_times": {"this_property": ["HSE06 single point with band energies (12 atoms, 98 k-points, bands at 4 k-points, spin-polarised): 65 s on 16 vCPUs (Intel Xeon).", "PBEsol+U single point (12 atoms, 16 k-points, spin-polarised): 7 s on 4 vCPUs (Intel Xeon).", "HSE06 single point (12 atoms, 98 k-points, spin-polarised): 74 s on 16 vCPUs (Intel Xeon).", "Together these used 38 vCPU-minutes."]}}